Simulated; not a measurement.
{"formula": "TlNbF6", "space_group": "Fm-3m", "property": "spin–orbit splittings at the band edges", "method": {"name": "r²SCAN with spin–orbit coupling", "program": "dft", "known_error": "In our tests on 11 semiconductors with no atom heavier than tellurium, r²SCAN's split-off energies were typically 5% under the measured ones (in Carrier and Wei, arXiv:cond-mat/0403409), while its gaps are usually too narrow, and its spin splittings have had only one test against measurement (Sakano et al., arXiv:1205.3005)."}, "notes": ["The bands, and so the gap, were made self-consistent with spin–orbit coupling, with no atom moved.", "The crystal has an inversion, which with time reversal keeps every level twofold, so no band's spins are split.", "The remaining notes are on the crystal's structure and ground state.", "The gap of a halide in r²SCAN is typically 25 to 35% too narrow, by our tests."], "caution": "The crystal's structure or ground state is in some doubt; see the notes after the results.", "structure": {"cell": {"a": 9.423}, "sites": [["Tl", "4a", 0, 0, 0], ["Nb", "4b", 0.5, 0.5, 0.5], ["F", "24e", 0.2978, 0, 0]], "relaxed_in": "r²SCAN", "starting_structure": "a calculated one from the Open Quantum Materials Database"}, "values": {"r²SCAN_gap_without_the_coupling_eV": 4.61, "r²SCAN_gap_with_the_coupling_eV": 4.56, "valence_top_at": "L", "conduction_bottom_at": "L", "valence_spin_splitting_meV": 0, "valence_spin_splitting_coefficient_α_eV_Å": 0, "conduction_split_off_energy_eV": 0.14, "conduction_spin_splitting_meV": 0, "conduction_spin_splitting_coefficient_α_eV_Å": 0}, "ground_state": {"method": "r²SCAN", "program": "dft", "energy_above_hull_meV_per_atom": 32, "magnetic_order": "none"}, "notes_on_the_results": {"notes": ["Without the coupling, the conduction edge at L has three levels within 52 meV. With it, the second pair of levels there lies 60 meV higher than the first, and the third 178 meV higher. That fits one threefold level which the crystal field has split, with a split-off energy of 142 meV, though the levels' orbitals weren't examined.", "Without the coupling, the valence edge isn't a threefold level that lies clear of the other bands, so it gets no split-off energy.", "The remaining notes are on the crystal's structure and ground state.", "The crystal lies 32 meV per atom above another structure of this formula, one from our own calculations in space group R-3."]}, "run_times": {"this_property": ["r²SCAN+SOC single point with band energies (8 atoms, 4×4×4 k-mesh, with a search for the band edges over many further k-points): 6 s on 16 vCPUs (Intel Xeon)."]}}